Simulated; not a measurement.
{"material": "amorphous SiO₂/largely crystalline HfO₂ with an oxide layer of Sm, at 3.6×10¹⁴ cations/cm²", "family": "thinner and thicker dipole layers between amorphous silica and largely crystalline hafnia", "design": {"dopant": "Sm", "codopant": null, "share": 50, "cations": 4}, "added_cations_1e14_per_cm2": {"Sm": 3.63}, "method": "Learned potentials made this structure. NEP89 quenched the two films, and PET-MAD relaxed them, and then, with every mass set to 25 u, melted the middle of the stack at 5000 K, held it at 3200 K for 4.5 ps, cooled it to 1400 K in 9 ps and then to 100 K, and relaxed it. r²SCAN in our DFT code at 500 eV (PAW, Γ point, dipole correction) then relaxed it for up to 12 steps, towards 0.12 eV/Å. Atoms tagged 0 stayed where the potentials put them, and those tagged 2 moved as one body. The undoped stacks' and crystalline oxides' values were calculated beforehand in our DFT code, with the same PAW files. A threshold shift is the vacuum step of a blank, which is the same stack with a layer of HfO₂, less this stack's. The learned potential is poor for open 4f shells, so it melted Y in place of Sm, and only the DFT relaxation tells the two apart. There Sm is trivalent, with its 4f electrons held in the core, so their levels are left out of the gap. The blank's layer has as many cations as this one. What HSE06 adds to the blank is taken from a blank with eight. No cell was tested for whether bonds still join the silica to the hafnia.", "check_against_measurements": "At this dose the method failed its check. With La, Al and Y, mean shifts from the blank were 0.165 V off, where predicting no shift gives 0.166, though the three came out in the measured order. From the stack with no layer, which wasn't the check's zero, they were 0.05 V off. The measured values were interpolated or scaled from other doses, and the other elements and quantities are unchecked at this one. No measured shift was compared for Sm.", "limits": "There is no silicon channel, gate metal or fixed charge, and the layer was put at the interface by hand. The potentials have no explicit long-range electrostatics. PET-MAD's energies favour large dipoles more than r²SCAN's do, so it probably exaggerates differences between layers. The slab's free faces can set its gap. The melt's height is fixed by an assumed volume for each oxide, which the added thickness mostly repeats.", "note": "This is one small glass. Its step scatters from glass to glass by 0.6 to 1.2 V, depending on the layer, so only the mean of many is a prediction. A state's shares are as our DFT code divides it among the atoms, and another division would give other shares.", "caution": "Some of these results are doubtful; see the notes after them.", "zero_of_the_shifts": "The blank only adds HfO₂ to HfO₂, which should shift nothing, yet its vacuum step lies 0.21 ± 0.05 V from that of the stack with no layer, for an unknown cause. So the zero of these shifts is unsure by about that much, and those from the blank were mostly more negative than the measured ones.", "threshold_shift_of_all_cells_V": {"mean": -0.344, "standard_error": 0.074, "cells": 128, "mean_from_the_stack_with_no_layer": -0.13}, "r2SCAN": {"vacuum_step_hafnia_less_silica_eV": -2.042, "slab_gap_eV": 4.035, "highest_filled_state_shares": {"Si": 0.02, "O": 0.96, "Hf": 0.0, "Sm": 0.02}, "lowest_empty_state_shares": {"Si": 0.0, "O": 0.39, "Hf": 0.6, "Sm": 0.0}, "threshold_shift_V": 0.222, "largest_force_left_eV_per_angstrom": 0.515, "dopants": {"Sm": {"effective_coordination_number": 5.2, "oxygen_bond_angstrom": 2.343, "share_of_its_oxygens_on_Si": 0.56, "share_of_its_oxygens_on_Hf": 0.67}}, "Si_O_Si_bridges": 40, "oxygens_on_one_Si": 17, "O_O_bonds": 0}, "structure_from_the_learned_potentials": {"cell_angstrom": [10.5, 10.5, 27.0], "elements": "Si Si Si O O O O O Si O O O O O O O O O Si O Si O O O Si O O O O O Si O Si O O Si Si O Si Si Si O O O Si O O O Si O O Si O Si Si O O O O O O O O Si O O O Si Si O Si Si Hf O O Hf Hf O Hf O O O O O O Hf O Hf O Hf Hf O O Hf Hf O O O O Hf O O Hf O O O O Hf Hf Hf O Hf O O O O O Hf O O O O O Hf O Hf Hf O Hf O O O Hf O Hf O O O O O Hf O O O Sm Sm Sm O Sm O O O O O", "tags": "1010001100100101101101001010101101011000111101100110110100011001010110001221222122211212222212121222111211211122111121211121212211112222212111211111111111", "positions_angstrom": [[5.126, 9.476, 10.383], [5.356, 6.507, 5.63], [5.478, 1.723, 8.995], [4.18, 5.397, 5.469], [1.628, 4.806, 5.397], [1.114, 8.47, 7.564], [1.45, 5.697, 9.747], [6.612, 5.047, 10.566], [8.049, 5.33, 5.842], [6.78, 2.412, 8.294], [7.152, 0.636, 13.966], [6.089, 2.103, 5.778], [2.906, 4.525, 7.693], [6.826, 3.895, 14.42], [0.042, 10.028, 5.765], [7.916, 3.09, 11.37], [4.742, 4.15, 12.331], [6.75, 5.894, 5.036], [2.878, 5.593, 8.936], [5.796, 9.027, 11.807], [1.043, 8.726, 5.972], [5.526, 8.193, 9.47], [2.514, 9.02, 5.412], [9.442, 9.755, 8.098], [0.465, 1.761, 9.372], [4.476, 9.098, 7.316], [3.529, 9.644, 10.377], [7.927, 3.803, 6.35], [1.807, 10.48, 12.181], [8.487, 1.21, 6.547], [8.156, 4.458, 10.581], [1.9, 1.074, 9.738], [0.017, 8.71, 8.722], [9.618, 6.448, 14.474], [3.513, 2.834, 5.756], [9.813, 2.545, 17.088], [7.16, 9.592, 14.362], [0.571, 7.324, 5.311], [4.574, 1.642, 6.129], [4.758, 7.742, 8.15], [0.637, 4.718, 10.824], [9.758, 1.13, 10.213], [5.819, 0.364, 9.861], [4.997, 2.837, 10.056], [0.358, 5.767, 5.75], [0.625, 3.316, 9.982], [0.883, 9.164, 10.021], [5.62, 6.753, 7.212], [9.351, 6.058, 8.276], [8.273, 8.737, 13.432], [8.79, 4.784, 9.118], [4.083, 9.208, 5.735], [4.026, 5.224, 10.022], [9.658, 7.936, 13.85], [9.804, 0.37, 6.969], [9.668, 7.379, 9.129], [4.896, 7.964, 5.011], [0.142, 5.61, 7.371], [4.504, 1.344, 7.734], [5.712, 8.776, 14.293], [1.412, 5.051, 12.213], [0.369, 1.413, 7.674], [4.37, 0.25, 5.311], [5.136, 4.301, 10.765], [9.456, 5.36, 5.015], [9.538, 5.04, 11.417], [3.315, 7.041, 8.316], [2.012, 10.213, 10.611], [5.28, 7.922, 12.914], [8.207, 6.273, 7.162], [3.06, 4.377, 6.07], [7.349, 2.369, 6.758], [6.375, 7.595, 16.816], [10.008, 5.074, 21.933], [6.512, 7.881, 21.989], [8.238, 10.316, 17.804], [1.262, 9.032, 21.558], [10.01, 10.324, 21.934], [8.259, 3.781, 21.562], [6.617, 8.945, 18.255], [1.26, 7.562, 20.167], [1.258, 5.037, 19.975], [3.009, 5.074, 21.929], [0.949, 2.857, 16.7], [5.922, 6.489, 13.312], [3.01, 1.198, 20.459], [9.831, 3.586, 18.406], [8.262, 9.031, 21.562], [6.507, 2.631, 21.989], [6.509, 1.195, 20.464], [1.259, 3.782, 21.557], [8.258, 2.31, 20.176], [3.063, 3.501, 18.061], [3.011, 6.448, 20.459], [8.235, 4.945, 17.827], [4.768, 10.287, 19.976], [8.207, 6.662, 16.647], [3.011, 7.884, 21.984], [4.765, 5.038, 19.977], [4.76, 3.782, 21.559], [4.699, 0.926, 16.305], [1.206, 5.868, 16.344], [1.134, 10.084, 17.824], [8.261, 7.561, 20.173], [1.608, 8.263, 17.233], [6.4, 6.177, 18.356], [8.259, 5.034, 19.979], [3.028, 7.038, 16.254], [10.228, 7.307, 16.602], [3.007, 2.06, 16.63], [4.762, 7.562, 20.171], [10.008, 1.196, 20.462], [3.079, 6.046, 18.191], [9.071, 3.871, 16.178], [4.429, 8.492, 16.932], [2.377, 8.119, 14.679], [8.259, 10.285, 19.979], [5.065, 4.859, 14.134], [6.509, 5.072, 21.936], [8.605, 1.48, 16.553], [5.024, 6.063, 16.196], [1.733, 0.467, 16.071], [1.258, 10.287, 19.975], [2.141, 6.739, 13.094], [10.013, 7.883, 21.985], [4.93, 10.204, 17.896], [4.764, 9.032, 21.56], [1.258, 2.311, 20.168], [1.232, 4.624, 17.929], [3.756, 7.612, 12.426], [6.525, 0.973, 18.285], [10.133, 1.042, 18.261], [6.511, 6.445, 20.463], [4.76, 2.312, 20.17], [10.009, 6.446, 20.461], [6.51, 10.322, 21.938], [3.011, 10.324, 21.928], [3.159, 5.721, 14.482], [3.008, 2.634, 21.983], [4.386, 3.476, 15.831], [4.792, 4.712, 17.778], [3.004, 0.698, 18.296], [10.01, 2.633, 21.986], [9.788, 9.006, 17.795], [6.557, 2.228, 15.815], [8.993, 4.224, 13.886], [1.368, 9.916, 14.135], [0.42, 8.023, 12.835], [8.653, 1.261, 12.052], [6.579, 3.742, 17.563], [9.711, 2.321, 13.488], [7.444, 9.379, 15.98], [10.086, 6.129, 18.331], [10.157, 8.85, 15.141]]}, "structure_after_r2SCAN": {"cell_angstrom": [10.5, 10.5, 27.0], "elements": "Si Si Si O O O O O Si O O O O O O O O O Si O Si O O O Si O O O O O Si O Si O O Si Si O Si Si Si O O O Si O O O Si O O Si O Si Si O O O O O O O O Si O O O Si Si O Si Si Hf O O Hf Hf O Hf O O O O O O Hf O Hf O Hf Hf O O Hf Hf O O O O Hf O O Hf O O O O Hf Hf Hf O Hf O O O O O Hf O O O O O Hf O Hf Hf O Hf O O O Hf O Hf O O O O O Hf O O O Sm Sm Sm O Sm O O O O O", "tags": "1010001100100101101101001010101101011000111101100110110100011001010110001221222122211212222212121222111211211122111121211121212211112222212111211111111111", "positions_angstrom": [[5.187, 9.462, 10.291], [5.356, 6.507, 5.63], [5.496, 1.685, 8.966], [4.18, 5.397, 5.469], [1.628, 4.806, 5.397], [1.114, 8.47, 7.564], [1.519, 5.7, 9.784], [6.644, 4.858, 10.539], [8.049, 5.33, 5.842], [6.78, 2.412, 8.294], [7.069, 0.435, 13.782], [6.089, 2.103, 5.778], [2.906, 4.525, 7.693], [6.957, 3.826, 14.188], [0.042, 10.028, 5.765], [8.152, 3.07, 11.458], [4.711, 3.988, 12.261], [6.75, 5.894, 5.036], [2.92, 5.584, 8.93], [5.801, 9.038, 11.736], [1.043, 8.726, 5.972], [5.612, 8.158, 9.428], [2.514, 9.02, 5.412], [9.442, 9.755, 8.098], [0.517, 1.764, 9.326], [4.476, 9.098, 7.316], [3.607, 9.643, 10.126], [7.927, 3.803, 6.35], [2.056, 10.4, 12.073], [8.487, 1.21, 6.547], [8.218, 4.414, 10.559], [1.954, 1.093, 9.692], [0.017, 8.71, 8.722], [9.696, 6.245, 14.226], [3.513, 2.834, 5.756], [9.923, 2.317, 16.88], [7.111, 9.395, 14.188], [0.571, 7.324, 5.311], [4.574, 1.642, 6.129], [4.758, 7.742, 8.15], [0.683, 4.701, 10.806], [9.803, 1.09, 10.113], [5.941, 0.343, 9.819], [4.963, 2.744, 10.036], [0.358, 5.767, 5.75], [0.643, 3.309, 9.955], [0.919, 9.184, 9.984], [5.62, 6.753, 7.212], [9.351, 6.058, 8.276], [8.196, 8.544, 13.235], [8.797, 4.752, 9.08], [4.083, 9.208, 5.735], [4.093, 5.196, 9.979], [9.602, 7.745, 13.632], [9.804, 0.37, 6.969], [9.675, 7.374, 9.142], [4.896, 7.964, 5.011], [0.142, 5.61, 7.371], [4.504, 1.344, 7.734], [5.676, 8.576, 14.164], [1.369, 4.94, 12.251], [0.369, 1.413, 7.674], [4.37, 0.25, 5.311], [5.133, 4.205, 10.726], [9.456, 5.36, 5.015], [9.583, 5.064, 11.334], [3.315, 7.041, 8.316], [2.115, 10.196, 10.497], [5.247, 7.832, 12.73], [8.207, 6.273, 7.162], [3.06, 4.377, 6.07], [7.349, 2.369, 6.758], [6.471, 7.404, 16.63], [10.12, 4.858, 21.693], [6.623, 7.665, 21.748], [8.336, 10.094, 17.579], [1.374, 8.816, 21.317], [10.122, 10.108, 21.694], [8.371, 3.565, 21.322], [6.71, 8.751, 18.066], [1.372, 7.346, 19.927], [1.37, 4.822, 19.735], [3.121, 4.858, 21.689], [1.031, 2.686, 16.434], [5.904, 6.387, 12.999], [3.122, 0.982, 20.219], [9.934, 3.388, 18.173], [8.374, 8.815, 21.322], [6.619, 2.415, 21.749], [6.621, 0.979, 20.224], [1.371, 3.566, 21.317], [8.369, 2.094, 19.935], [3.148, 3.298, 17.85], [3.123, 6.232, 20.219], [8.33, 4.737, 17.591], [4.88, 10.071, 19.736], [8.298, 6.466, 16.427], [3.123, 7.668, 21.744], [4.877, 4.822, 19.737], [4.872, 3.566, 21.319], [4.775, 0.769, 16.09], [1.292, 5.672, 16.086], [1.234, 9.879, 17.616], [8.372, 7.345, 19.933], [1.679, 8.054, 17.074], [6.497, 5.988, 18.135], [8.371, 4.819, 19.739], [3.087, 6.956, 15.997], [10.318, 7.118, 16.35], [3.098, 1.878, 16.412], [4.874, 7.346, 19.931], [10.12, 0.98, 20.222], [3.168, 5.856, 17.924], [9.11, 3.598, 15.961], [4.512, 8.326, 16.725], [2.146, 8.07, 14.526], [8.371, 10.07, 19.739], [5.172, 4.778, 13.989], [6.621, 4.856, 21.696], [8.781, 1.206, 16.298], [5.138, 5.912, 15.969], [1.802, 0.293, 15.89], [1.37, 10.071, 19.735], [2.104, 6.804, 12.958], [10.125, 7.667, 21.745], [5.033, 10.032, 17.657], [4.875, 8.816, 21.32], [1.37, 2.095, 19.928], [1.331, 4.451, 17.678], [3.721, 7.619, 12.222], [6.643, 0.785, 18.043], [10.253, 0.862, 18.052], [6.623, 6.229, 20.223], [4.872, 2.096, 19.929], [10.121, 6.231, 20.22], [6.622, 10.106, 21.698], [3.123, 10.108, 21.687], [3.279, 5.783, 14.249], [3.12, 2.418, 21.743], [4.454, 3.365, 15.622], [4.862, 4.537, 17.53], [3.113, 0.507, 18.074], [10.122, 2.417, 21.746], [9.884, 8.817, 17.57], [6.684, 2.064, 15.588], [9.27, 3.858, 13.61], [0.933, 10.166, 13.885], [0.305, 7.994, 12.58], [8.462, 0.938, 11.802], [6.658, 3.571, 17.39], [9.836, 1.614, 13.37], [7.446, 9.218, 15.789], [10.192, 5.925, 18.086], [10.013, 8.649, 14.959]]}, "notes_on_the_results": {"known_limit": "Where our DFT code holds a lanthanide's 4f shell in the core, it uses pslibrary's PAW files with an added f projector. That projector was set by agreement with VASP, so a repeat in VASP isn't wholly independent. "}, "run_times": ["melt and quench of 2 cells with the learned potential PET-MAD, 64 runs (154 atoms): 2,962 to 6,970 s each on 4 vCPUs (AMD EPYC).", "r²SCAN relaxation in our DFT code, 128 runs (154 atoms): 125 to 928 s each on 16 vCPUs (AMD EPYC, Intel Xeon).", "HSE06 single point in our DFT code, 4 runs (154 atoms): 391 to 704 s each on 16 vCPUs (AMD EPYC, Intel Xeon)."]}